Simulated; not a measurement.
{"formula": "Ag2In2Te3S", "space_group": "C2", "property": "electric field gradients and quadrupole couplings", "method": {"name": "r²SCAN+rVV10", "program": "dft", "known_error": "In our tests on 74 crystals, 83 quadrupole couplings of various elements lay typically 10% from the measured ones, and within 25% four times in five, though small ones can be far off."}, "notes": ["The gradients are for atoms at rest. Vzz is the tensor's principal value of largest size. A coupling is the size of eQVzz/h, for the isotope's tabulated quadrupole moment Q (Stone, IAEA, INDC(NDS)-0833, 2021). A site's number counts its element's sites in the structure's order.", "Spin–orbit coupling is left out, which can move the gradients at and beside In and Te. In our tests it moved some heavy elements' by next to nothing, and Bi's in Bi₂Se₃ by over half.", "The remaining notes are on the crystal's structure and ground state.", "r²SCAN+rVV10 puts Cu's and Ag's filled d levels too high, so such a compound's gap is typically 0.6 to 1.1 eV too narrow, and can close.", "With spin–orbit coupling a gap in r²SCAN+rVV10 is usually too narrow, so it needn't be nearer the real one than the gap without."], "values": {"sites": {"Ag": {"Vzz_1e21_V_per_m2": -4.36, "asymmetry": 0.55}, "In": {"Vzz_1e21_V_per_m2": -1.19, "asymmetry": 0.78, "Vzz_axis": "at 67° to its shortest bond (to S)", "isotope": "115In", "quadrupole_coupling_size_MHz": 22.2, "highest_NQR_line_MHz": 3.52}, "Te1": {"Vzz_1e21_V_per_m2": -28.8, "asymmetry": 0.5}, "Te2": {"Vzz_1e21_V_per_m2": -25.0, "asymmetry": 0.76}, "S": {"Vzz_1e21_V_per_m2": -6.7, "asymmetry": 0.79, "isotope": "33S", "quadrupole_coupling_size_MHz": 11.2, "highest_NQR_line_MHz": 6.18}}}, "structure": {"cell": {"a": 13.755, "b": 6.363, "c": 6.275, "beta": 116.11}, "sites": [["Ag", "4c", 0.1116, 0, 0.8259], ["In", "4c", 0.1214, 0.4683, 0.3818], ["Te", "2a", 0, 0.7342, 0], ["Te", "4c", 0.2482, 0.2222, 0.2358], ["S", "2b", 0, 0.2517, 0.5]], "relaxed_in": "r²SCAN+rVV10", "starting_structure": "a calculated one, made by putting other elements into a structure from the Materials Project or the Crystallography Open Database and relaxing it with the learned potential PET-OMat"}, "ground_state": {"method": "r²SCAN+rVV10", "program": "dft", "energy_above_hull_meV_per_atom": 22, "magnetic_order": "none"}, "notes_on_the_results": {"notes": ["By Löwdin's projections, In's p orbital along the axis of Vzz holds 0.57 electrons, and the two across it 0.55 each on average. These counts move charge from anions to cations, so they compare only between sites with like neighbours, and to about 0.03 electron. So small an imbalance says little about the gradient."]}, "run_times": {"this_property": ["r²SCAN+rVV10 single point with electric field gradients (8 atoms, 147 k-points): 22 s on 4 vCPUs (AMD EPYC).", "r²SCAN+rVV10 single point (8 atoms, 147 k-points): 32 s on 4 vCPUs (AMD EPYC).", "Together these used 3.6 vCPU-minutes."]}}